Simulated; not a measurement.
{"formula": "Bi2O2(C4O4)", "space_group": "C2/m", "property": "effective masses", "method": {"name": "r²SCAN+rVV10 without spin–orbit coupling or phonons, as the bare bands' conductivity masses, averaged over each edge's carriers at 300 K", "program": "The DFT code and BoltzTraP2 26.3.1", "known_error": "In our tests against HSE06 with spin–orbit coupling, r²SCAN's mean masses were 8% off for the electrons of 12 semiconductors and 13% off for the holes of nine, which were mostly too light."}, "notes": ["The layers lie in the bc plane.", "A carrier's mass is the harmonic mean over directions.", "The distance to the next band is the least at one k-point, among the states within 0.1 eV of the edge.", "Spin–orbit coupling on its heavy atoms can change the masses markedly.", "Coordinates of k are in the reciprocal axes of the conventional cell.", "The remaining notes are on the crystal's structure and ground state.", "Without spin–orbit coupling, a wide gap in r²SCAN+rVV10 of an oxide of Bi is typically within about 10% of the measured edge of absorption."], "values": {"electron_mass_mₑ": 2.7, "electron_masses_by_direction_mₑ": {"at 16° from the normal to the ab plane": 1.8, "at 16° from a": 3.4, "along b": 3.8}, "electron_mass_within_layers_mₑ": 2.6, "electron_density_of_states_mass_mₑ": 6.2, "effective_density_of_conduction_states_at_300_K_per_cm3": 3.9e+20, "conduction_bottom_at": "zone-boundary point k = (1, 0, 0)", "distance_to_the_next_conduction_band_eV": 0.02, "hole_mass_mₑ": 0.73, "hole_masses_by_direction_mₑ": {"along b": 0.46, "at 33° from the normal to the ab plane": 0.57, "at 33° from a": 5.6}, "hole_mass_within_layers_mₑ": 0.6, "hole_density_of_states_mass_mₑ": 1.6, "effective_density_of_valence_states_at_300_K_per_cm3": 5e+19, "valence_top_at": "near k = (0.22, 0, 0.41)", "distance_to_the_next_valence_band_eV": 0.65}, "structure": {"cell": {"a": 9.633, "b": 7.889, "c": 4.296, "beta": 95.44}, "sites": [["Bi", "4i", 0.1463, 0, 0.2928], ["C", "8j", 0.0569, 0.4071, 0.1263], ["O", "4i", 0.0743, 0, 0.766], ["O", "8j", 0.1317, 0.305, 0.2896]], "relaxed_in": "r²SCAN+rVV10", "starting_structure": "a calculated one from the Open Quantum Materials Database"}, "ground_state": {"method": "r²SCAN+rVV10", "program": "dft", "energy_above_hull_meV_per_atom": 274, "magnetic_order": "none"}, "run_times": {"this_property": ["r²SCAN+rVV10 single point with band energies, 5 runs (12 atoms, 72 k-points): from 5 s (bands at 109 k-points) to 11 s (bands at 320 k-points) on 16 vCPUs (AMD EPYC), summing to 45 s.", "r²SCAN+rVV10 single point with band energies (12 atoms, 72 k-points, bands at 1 k-point): 9 s on 4 vCPUs (Intel Xeon).", "BoltzTraP2, band interpolation and Boltzmann transport (12 atoms, 3 bands, 606 irreducible k-points): 8 s on 4 vCPUs (AMD EPYC).", "Together these used 13 vCPU-minutes."]}}